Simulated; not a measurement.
{"subject": "Segregation of Si in place of Hf, at charge 0, to the (100) twin boundary of HfO2 (monoclinic)", "series": ["Guests in place of Hf at the (100) twin boundary of HfO2 (monoclinic), in which the guest or its charge changes", "Si in place of Hf, at charge 0, at the grain boundaries of HfO2 (monoclinic), in which the boundary changes"], "method": "Plane-wave PAW r²SCAN, at a cutoff of 540 eV, with no spin–orbit coupling, zero-point energy or entropy. The periodic cell has 288 sites and one guest for every 1.10 nm² of the boundary, 10.6 Å from its images. Its size is fixed, and its second boundary is 15.1 Å away. The learned potential PET-MAD proposed forms at the boundary from 24 starts. r²SCAN relaxed 2 of those forms, mostly the likeliest to be lowest, and then 3 distortions of its lowest. The perfect crystal, in a cell of 240 sites, was searched likewise. Throughout, the perfect crystal included, the guest replaces one Hf atom. It may prefer another sort of site, which isn't compared here. A guest beside a vacancy wasn't tried, and a large one may lie lower there. Relaxations ran to 0.015 eV/Å, looser than the program's default, on 2 k-points with a Gaussian smearing of 0.01 eV. Each energy is a single point, with a search for lower electronic states, extrapolated to no smearing. The other cells' meshes are about as dense. The other methods are such single points on r²SCAN's lowest structures, scaled to their own volume of HfO2: HSE06 (510 eV, lengths × 1), DD-PBE0 (510 eV, lengths × 1.001) and PBEsol (510 eV, lengths × 0.9974). DD-PBE0 is the dielectric-dependent hybrid, with 22.0% of exact exchange, from r²SCAN's ε∞ of the crystal. The hybrids' search is the program's lighter one, without its test of stability. Levels are one-electron energies, averaged over the k-points and counted from the perfect crystal's valence edge in the same method. Up to four near the gap are listed, if they lie in it or have a fifth of their weight near the guest. Neighbours are an element's atoms up to 1.25 times as far as its nearest. A segregation energy is a form's energy less that of the guest's lowest form in the perfect crystal, so a negative one means that the boundary binds it. Whether the guest would dissolve or precipitate isn't tested.", "known_errors": "In our tests on 5 cases in oxides, twice the area moved the lowest segregation energy by 0.07 eV on average (12% of the mean size, and at most 0.29 eV). Harder searches on other potentials found a form over 0.05 eV lower, in the bulk or at the boundary, in none of 12 random cases.", "lab_check": "Our segregation energies in oxides have no lab check, as we found no usable measurement.", "clean_boundary": {"method": "r²SCAN", "crystal": "monoclinic", "disorientation_deg": 180.0, "energy_J_m2": 0.073, "excess_volume_A": 0.02, "work_of_separation_J_m2": 3.77, "roomiest_hole_radius_A": 2.03, "roomiest_hole_radius_in_the_bulk_A": 2.03, "repeat_in_coincidence_cells": 1, "found_by": "A search of 1,603 trials on interatomic potentials, ranked by the learned PET-MAD, varied the grains' slide, the boundary's number of atoms and its repeat, at the crystal's composition. r²SCAN relaxed the lowest candidates, and this is the lowest of those that ended soundly, or the simplest that ties with it."}, "gap_of_the_perfect_crystal_eV": {"r²SCAN": 4.59, "HSE06": 5.68, "DD-PBE0": 6.15, "PBEsol": 4.0}, "in_the_perfect_crystal": [{"form": "in place of Hf", "r²SCAN": {"site_without_the_guest": {"neighbours": "7 O at a mean 2.15 Å", "Voronoi_volume_A3": 9.2}, "guest_to_neighbours_A": {"O": [1.73, 1.75, 1.81, 1.83, 1.89]}, "guest_Voronoi_volume_A3": 6.8, "largest_move_of_the_host_A": 0.53, "guest_Bader_charge_e": 3.27, "levels": [{"eV": 0.05, "filling": 1.0, "share_on_the_guest": 0.0, "share_within_3.2_A": 0.44}]}, "HSE06": {"levels": [{"eV": 0.03, "filling": 1.0, "share_on_the_guest": 0.0, "share_within_3.2_A": 0.36}]}}], "at_the_boundary": [{"form": "in place of Hf, 3.9 Å from the plane", "such_places_per_nm2": 14.58, "r²SCAN": {"site_without_the_guest": {"neighbours": "7 O at a mean 2.15 Å", "Voronoi_volume_A3": 9.2}, "guest_off_that_site_A": 0.53, "guest_to_neighbours_A": {"O": [1.64, 1.66, 1.69, 1.72]}, "guest_Voronoi_volume_A3": 7.5, "largest_move_of_the_host_A": 0.61, "guest_Bader_charge_e": 3.28, "levels": [{"eV": -0.1, "filling": 1.0, "share_on_the_guest": 0.0, "share_within_3.2_A": 0.31}], "segregation_energy_eV": -0.05}, "HSE06": {"levels": [{"eV": -0.12, "filling": 1.0, "share_on_the_guest": 0.0, "share_within_3.2_A": 0.33}]}}, {"form": "in place of Hf, 1.9 Å from the plane", "such_places_per_nm2": 14.58, "r²SCAN": {"site_without_the_guest": {"neighbours": "7 O at a mean 2.15 Å", "Voronoi_volume_A3": 9.3}, "guest_off_that_site_A": 1.46, "guest_to_neighbours_A": {"O": [1.61, 1.62, 1.65, 1.72]}, "guest_Voronoi_volume_A3": 7.8, "largest_move_of_the_host_A": 0.62, "guest_Bader_charge_e": 3.31, "levels": [{"eV": 0.23, "filling": 1.0, "share_on_the_guest": 0.0, "share_within_3.2_A": 0.49}], "segregation_energy_eV": 0.61}}], "lowest_form": {"segregation_energy_eV": {"r²SCAN": -0.05, "HSE06": -0.06, "DD-PBE0": -0.06, "PBEsol": 0.1}, "agreement": "The methods disagree on the sign. In HSE06 and DD-PBE0 the boundary binds the guest. In PBEsol the guest prefers the bulk. In r²SCAN the value is within 0.05 eV of zero. They span 0.16 eV, or 160% of the largest."}, "cohesion": {"method": "The cell is parted at the weakest cut that was found for the clean boundary (others may be as weak) by 13 Å of vacuum, with a dipole correction, and relaxed. The change in the work of separation is the guest's energy on the faces less that in its lowest form at the boundary (Rice and Wang's measure), so a positive one strengthens it and a negative one embrittles it. This is ideal brittle parting, with no plasticity, and it matters only as far as the guest gathers there. r²SCAN relaxed 3 of the potential's forms on the faces.", "lab_check": "Too few measurements could be compared to pass or fail our changes to cohesion in oxides. r²SCAN had the wrong sign for the only guest with a value, which loose tests find to strengthen Al₂O₃'s boundaries.", "with_the_guest_in_its_lowest_form_on_or_just_under_either_face": {"form": "in place of Hf, 1.1 Å beneath the outermost plane of a face that ends in O", "r²SCAN": {"site_without_the_guest": {"neighbours": "6 O at a mean 2.13 Å", "Voronoi_volume_A3": 13.0}, "guest_to_neighbours_A": {"O": [1.62, 1.65, 1.69, 1.73]}, "guest_Voronoi_volume_A3": 8.4, "largest_move_of_the_host_A": 0.61, "guest_Bader_charge_e": 3.28, "levels": [{"eV": 0.12, "filling": 1.0, "share_on_the_guest": 0.0, "share_within_3.2_A": 0.1}, {"eV": 0.15, "filling": 1.0, "share_on_the_guest": 0.0, "share_within_3.2_A": 0.29}, {"eV": 0.23, "filling": 1.0, "share_on_the_guest": 0.0, "share_within_3.2_A": 0.0}, {"eV": 0.28, "filling": 1.0, "share_on_the_guest": 0.0, "share_within_3.2_A": 0.0}], "segregation_energy_eV": -1.51}, "HSE06": {"levels": [{"eV": 0.11, "filling": 1.0, "share_on_the_guest": 0.0, "share_within_3.2_A": 0.28}, {"eV": 0.15, "filling": 1.0, "share_on_the_guest": 0.0, "share_within_3.2_A": 0.09}, {"eV": 0.25, "filling": 1.0, "share_on_the_guest": 0.0, "share_within_3.2_A": 0.0}, {"eV": 0.3, "filling": 1.0, "share_on_the_guest": 0.0, "share_within_3.2_A": 0.0}]}, "change_in_work_of_separation_eV_per_guest": {"r²SCAN": -1.45, "HSE06": -1.49, "DD-PBE0": -1.48, "PBEsol": -1.34}, "at_this_coverage": {"r²SCAN": {"J_m2": -0.21, "percent_of_the_clean_work": -5.6}}, "agreement": "The methods agree on the sign. In r²SCAN, HSE06, DD-PBE0 and PBEsol it lowers the work of separation of the boundary. They span 0.15 eV, or 10% of the largest."}, "with_the_guest_left_where_that_cut_finds_it": {"form": "in place of Hf, 1.0 Å beneath the outermost plane of a face that ends in O", "r²SCAN": {"site_without_the_guest": {"neighbours": "6 O at a mean 2.13 Å", "Voronoi_volume_A3": 13.0}, "guest_off_that_site_A": 0.81, "guest_to_neighbours_A": {"O": [1.62, 1.62, 1.74, 1.83]}, "guest_Voronoi_volume_A3": 10.0, "largest_move_of_the_host_A": 0.43, "guest_Bader_charge_e": 3.2, "levels": [{"eV": 0.15, "filling": 1.0, "share_on_the_guest": 0.0, "share_within_3.2_A": 0.09}, {"eV": 0.24, "filling": 1.0, "share_on_the_guest": 0.0, "share_within_3.2_A": 0.02}, {"eV": 0.28, "filling": 1.0, "share_on_the_guest": 0.0, "share_within_3.2_A": 0.0}, {"eV": 0.35, "filling": 1.0, "share_on_the_guest": 0.0, "share_within_3.2_A": 0.06}], "segregation_energy_eV": -0.32}, "HSE06": {"levels": [{"eV": 0.26, "filling": 1.0, "share_on_the_guest": 0.0, "share_within_3.2_A": 0.0}, {"eV": 0.3, "filling": 1.0, "share_on_the_guest": 0.0, "share_within_3.2_A": 0.01}, {"eV": 0.37, "filling": 1.0, "share_on_the_guest": 0.0, "share_within_3.2_A": 0.06}, {"eV": 5.46, "filling": 0.0, "share_on_the_guest": 0.27, "share_within_3.2_A": 0.67}]}, "change_in_work_of_separation_eV_per_guest": {"r²SCAN": -0.27, "HSE06": -0.31, "DD-PBE0": -0.31, "PBEsol": -0.31}, "at_this_coverage": {"r²SCAN": {"J_m2": -0.04, "percent_of_the_clean_work": -1.0}}, "agreement": "The methods agree on the sign. In r²SCAN, HSE06, DD-PBE0 and PBEsol it lowers the work of this parting, which isn't the easiest. They span 0.04 eV, or 13% of the largest."}}, "structure": {"about": "The lowest form at the boundary, relaxed in r²SCAN, in Å, from the guest outwards. The boundary is normal to z.", "cell": [[10.363, 5.295, 0.0], [0.0, 10.59, 0.0], [0.0, 0.0, 30.297]], "atoms": "Si 0.00 0.00 0.00; O -1.02 0.06 1.29; O 1.35 -0.84 0.48; O -0.93 -0.80 -1.17; O 0.60 1.57 0.37; O -1.56 1.68 -1.49; O 1.30 1.46 -2.06; O 1.38 -1.45 -2.09; Hf -0.39 1.85 2.31; O -1.85 -2.51 1.26; O 1.14 0.53 3.12; Hf 2.24 -2.55 -0.58; Hf 2.19 2.69 -0.59; O -1.84 2.78 1.22; Hf 2.63 -0.82 2.27; Hf -2.58 -0.84 2.34; O 0.79 -3.49 0.58; Hf -2.40 0.17 -2.71; O -3.61 -0.77 0.58; Hf -0.22 -2.52 -2.76; Hf 2.66 0.08 -2.76; Hf -0.31 2.73 -2.77; Hf -2.97 -2.54 -0.45; O 1.12 -2.12 3.14; O -1.44 0.56 3.66; O -0.96 1.01 -3.85; Hf -2.96 2.81 -0.54; O -1.44 -3.65 -1.37; Hf -0.36 -3.48 2.28; O 3.83 -1.17 -1.36; O 3.75 1.48 -1.36; O 4.10 0.13 1.20; O 3.31 -2.47 1.20; O -1.79 -1.61 -3.66; O 3.26 2.71 1.22; O -1.48 -2.11 3.71; O -3.95 -1.28 -1.85; O 1.20 -3.99 -1.88; O 1.10 3.15 3.13; O 1.14 4.02 -1.89; O 1.45 4.35 0.57; Hf 0.06 -0.82 4.55; O -4.01 1.35 -1.88; O -1.40 4.24 -1.37; O 1.64 0.11 -4.55; O -4.45 1.87 0.55; O -1.48 3.19 3.69; Hf -5.09 0.13 -0.52; O -4.05 0.54 3.15; Hf 0.08 -5.17 -0.50; O 3.72 0.52 3.67; O 0.78 -2.55 -4.54; Hf 2.21 1.82 4.55; O 0.75 2.77 -4.56; O -1.07 -5.15 1.22; O 3.43 -1.64 -3.88; O -4.08 -2.12 3.15; Hf 4.78 1.82 2.27; O 3.70 -2.10 3.66; O -1.80 3.69 -3.83; Hf 2.63 4.45 2.24; O -4.45 -3.42 0.57; Hf 0.14 1.01 -5.57; O -3.52 0.12 -4.46; Hf -2.98 1.84 4.55; O 4.23 1.00 -3.80; O 3.82 4.11 -1.37; O -0.95 -4.27 -3.80; O 1.56 0.12 5.59; O -3.96 -3.94 -1.86; O -4.07 3.18 3.15; O 3.70 3.18 3.67; Hf 2.22 -3.48 4.54; Hf 4.85 -2.56 -2.79; O 0.72 -2.53 5.60; O -1.44 -4.76 3.69; Hf 4.87 2.72 -2.76; Hf 2.30 -1.65 -5.57; O 3.37 3.63 -3.82; O 0.72 2.76 5.60; Hf -2.45 -5.16 -2.79; Hf 0.05 4.48 4.55; Hf -2.88 -1.63 -5.48; O -1.02 -0.77 6.29; Hf -2.97 -3.47 4.56; O -1.34 -0.29 -6.41; Hf 2.71 5.35 -2.78; O -3.63 0.11 5.59; O 1.15 5.80 3.15; O -4.38 -2.54 -4.48; O -1.88 1.88 6.29; O -4.38 2.73 -4.50; O 4.10 5.42 1.19; Hf -5.15 -0.81 4.55; Hf -2.54 -6.10 2.28; O -4.05 -4.76 3.15; O -1.43 2.37 -6.44; Hf 0.12 -4.30 -5.56; Hf 2.28 3.64 -5.56; O 1.16 -0.43 -6.97; O -3.63 -6.06 0.57; O -1.43 -2.92 -6.39; O 1.63 5.39 -4.51; Hf -2.90 3.65 -5.54; Hf -5.11 -5.18 -0.53; O 3.30 1.88 6.28; O -1.88 -3.42 6.29; O 1.25 2.22 -6.97; O 3.84 -0.28 -6.44; Hf -5.04 0.99 -5.54; O 4.15 -0.77 6.28; O -4.47 -2.53 5.60; O -4.47 2.77 5.60; O 1.24 -3.08 -6.96; O -3.55 -5.18 -4.51; Hf -2.53 0.13 7.34; Hf -0.37 -2.52 7.34; O 3.76 2.36 -6.42; Hf 2.65 0.13 7.34; O -1.02 4.53 6.29; O 3.74 5.83 3.67; O 3.71 6.77 -1.39; Hf -0.37 2.78 7.34; O 3.31 -3.42 6.28; O -4.04 -6.57 -1.91; O 1.55 5.41 5.61; O -4.00 -0.45 -6.89; Hf -0.32 -1.71 -7.80; O 3.76 -2.94 -6.43; Hf -2.47 0.93 -7.80; O -3.95 2.21 -6.94; Hf 2.71 0.93 -7.82; O 1.18 -1.16 8.20; O 1.11 1.49 8.20; O -3.63 -5.18 5.60; O 4.21 6.27 -3.82; O -3.94 -3.07 -6.92; O 1.16 4.87 -6.95; Hf -0.32 3.59 -7.81; O -1.35 -5.57 -6.43; Hf -5.07 -4.30 -5.54; O 4.15 4.52 6.29; Hf 4.79 7.13 2.26; O -1.40 1.35 8.72; O -1.48 -1.29 8.72; O 3.84 5.01 -6.43; O -1.82 -0.82 -8.85; O -0.97 1.83 -8.86; O 1.11 -3.80 8.21; Hf 4.81 -2.52 7.34; Hf -5.13 -6.11 4.54; O -4.00 -1.16 8.20; Hf 4.81 2.77 7.34; O 1.18 4.14 8.20; Hf -2.48 -4.36 -7.80; O -4.08 1.49 8.20; Hf -2.53 -5.17 7.34; Hf 4.87 -1.72 -7.81; Hf 2.65 5.43 7.34; O 3.36 -0.82 -8.87; O -0.97 -3.46 -8.85; O 3.70 -1.29 8.73; Hf 0.07 0.07 9.60; O 3.78 1.35 8.72; O -1.40 -3.94 8.73; O -1.48 4.00 8.73; O 0.77 -1.71 -9.55; O 1.62 0.94 -9.56; O -4.02 -5.73 -6.94; Hf 4.88 3.58 -7.79; O -4.08 -3.80 8.21; O 4.22 1.83 -8.85; Hf 2.23 -2.58 9.60; Hf 2.23 2.71 9.60; O -3.57 0.93 -9.54; O 0.77 3.59 -9.56; O 3.70 4.00 8.73; Hf 2.72 6.22 -7.81; Hf -2.95 -2.58 9.60; Hf -2.95 2.71 9.60; O 3.36 4.47 -8.86; O 1.62 -4.36 -9.55; O -4.40 -1.71 -9.54; Hf 0.11 1.87 -10.60; O 0.72 -1.68 10.63; O 1.59 0.96 10.63; Hf 2.27 -0.78 -10.60; Hf -5.11 0.07 9.60; O -1.83 -6.11 -8.86; Hf 0.07 -5.23 9.60; Hf -2.91 -0.78 -10.59; O -3.57 -4.36 -9.54; Hf 0.11 -3.43 -10.59; O -4.00 -6.45 8.20; O 0.72 3.61 10.64; O -3.59 0.96 10.64; O -1.00 0.08 11.34; O -1.39 0.52 -11.46; O 1.59 -4.33 10.64; O 3.78 6.65 8.72; O -4.46 -1.68 10.63; Hf 2.27 4.51 -10.59; O -1.42 -2.13 -11.46; O -1.86 -2.56 11.34; O -1.86 2.73 11.34; Hf -5.07 1.87 -10.60; O -1.42 3.16 -11.47; O -3.59 -4.33 10.64; Hf -5.11 -5.23 9.60; O 1.20 0.51 -12.01; O 4.18 0.08 11.34; O 3.79 0.52 -11.47; O 3.32 -2.56 11.34; O 3.32 2.73 11.34; O 4.21 7.12 -8.87; Hf -5.07 -3.43 -10.60; O 1.17 -2.14 -12.00; O 3.76 -2.13 -11.47; O 1.17 3.16 -12.01; O 3.76 3.16 -11.46; O -1.39 -4.78 -11.46; Hf -0.35 -1.67 12.39; O -1.00 -5.21 11.34; Hf -2.91 -6.07 -10.60; O -4.41 -7.01 -9.55; O -3.98 0.51 -12.00; Hf -2.51 0.98 12.38; Hf 2.67 0.98 12.38; O -4.01 -2.13 -12.00; Hf -0.33 -0.79 -12.86; Hf -0.35 3.63 12.39; O -4.01 3.16 -12.01; O 4.18 5.38 11.34; Hf -2.49 1.86 -12.86; Hf 2.69 1.86 -12.86; O 1.20 -0.31 13.25; Hf -2.51 -4.31 12.38; O 1.20 5.81 -12.00; Hf 4.83 -1.67 12.39; O 3.79 5.81 -11.47; O -4.46 -6.98 10.64; O 1.13 2.34 13.25; O -3.98 -4.78 -12.00; Hf -2.49 -3.43 -12.86; Hf 2.69 -3.43 -12.86; O 1.13 -2.95 13.25; Hf -0.33 4.51 -12.86; Hf 4.85 -0.78 -12.86; Hf 4.83 3.63 12.39; O -3.98 -0.31 13.25; O -1.47 -0.44 13.77; O -1.00 0.93 -13.92; O -1.38 2.20 13.77; O -4.06 2.34 13.25; Hf 2.67 6.27 12.39; O -1.83 -1.72 -13.92; O -4.06 -2.95 13.25; O -1.38 -3.09 13.77; O 1.20 4.99 13.25; O 3.72 -0.44 13.77; O 3.35 -1.72 -13.92; O 3.80 2.20 13.77; Hf 4.85 4.51 -12.86; O -1.83 3.58 -13.92; O 4.18 0.93 -13.92; O 3.80 -3.09 13.77; O -1.00 -4.37 -13.92; O 0.74 -0.83 -14.61; Hf 0.09 0.92 14.64; O 3.35 3.58 -13.92; O 1.60 1.81 -14.61; Hf 2.25 -1.73 14.65; O -3.98 -5.60 13.25; O -1.47 -5.74 13.77; Hf -2.93 -1.73 14.65; O 3.72 4.85 13.77; O 1.60 -3.48 -14.61; O -3.58 1.82 -14.61; Hf 2.25 3.56 14.65; Hf 0.09 -4.38 14.64; O -4.44 -0.83 -14.61; O 0.75 4.47 -14.61; Hf -2.93 3.57 14.65; O -3.58 -3.48 -14.61; Hf -5.09 0.92 14.64; O 4.19 6.22 -13.92; Hf -5.09 -4.38 14.64; O -4.44 -6.12 -14.61"}, "run_times": ["relaxations with the learned potential PET-MAD, which propose the guest's sites, 3 runs (240 to 288 atoms): 342 to 733 s each on 16 vCPUs (AMD EPYC, Intel Xeon).", "r²SCAN relaxation, 20 runs (240 to 288 atoms): 183 to 1,173 s each on 16 vCPUs (AMD EPYC, Intel Xeon, Intel Xeon 6975P-C).", "r²SCAN single point, with a search for lower electronic states, in the DFT code (240 atoms): 31 s on one H200.", "r²SCAN single point, with a search for lower electronic states, in the DFT code (240 atoms): 911 s on 16 vCPUs (Intel Xeon).", "r²SCAN band edges of the perfect crystal (12 atoms): 5 s on 16 vCPUs (AMD EPYC).", "HSE06 stresses of the perfect crystal, for its lattice, in the DFT code (12 atoms): 42 s on 16 vCPUs (AMD EPYC).", "HSE06 single point, with a search for lower electronic states, in the DFT code, 6 runs (240 to 288 atoms): 82 to 197 s each on one H100.", "HSE06 single point, with a search for lower electronic states, in the DFT code (240 atoms): 90 s on one H200.", "HSE06 band edges of the perfect crystal (12 atoms): 14 s on 16 vCPUs (AMD EPYC).", "r²SCAN electronic permittivity of the perfect crystal (12 atoms): 29 s on 16 vCPUs (AMD EPYC).", "DD-PBE0 stresses of the perfect crystal, for its lattice, in the DFT code (12 atoms): 34 s on 16 vCPUs (AMD EPYC).", "DD-PBE0 single point, with a search for lower electronic states, in the DFT code, 6 runs (240 to 288 atoms): 95 to 290 s each on one H100.", "DD-PBE0 single point, with a search for lower electronic states, in the DFT code (240 atoms): 104 s on one H200.", "DD-PBE0 band edges of the perfect crystal (12 atoms): 16 s on 16 vCPUs (AMD EPYC).", "PBEsol stresses of the perfect crystal, for its lattice, in the DFT code (12 atoms): 10 s on 16 vCPUs (AMD EPYC).", "PBEsol single point, with a search for lower electronic states, in the DFT code, 6 runs (240 to 288 atoms): 17 to 38 s each on one H100.", "PBEsol single point, with a search for lower electronic states, in the DFT code (240 atoms): 18 s on one H200.", "PBEsol band edges of the perfect crystal (12 atoms): 4 s on 16 vCPUs (AMD EPYC).", "r²SCAN single point, with a search for lower electronic states, in the DFT code (288 atoms): 868 s on 32 vCPUs (Intel Xeon).", "r²SCAN relaxation, 12 runs (288 atoms): 20 to 29 s each on one H100.", "r²SCAN single point, with a search for lower electronic states, in the DFT code, 5 runs (288 atoms): 41 to 61 s each on one H100."]}